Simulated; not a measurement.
{"formula": "Sr3WN4", "space_group": "Pmn2_1", "property": "shifts of the vibrations at Γ with pressure", "method": {"name": "harmonic modes at Γ, from force constants by perturbation theory in r²SCAN, in cells with 2% less and more volume, with the shape and atoms relaxed", "program": "The DFT code, with our own scripts for the modes and their slopes", "known_error": "In our tests on 14 insulators without moments, half of 62 measured slopes, all under 10 cm⁻¹ per GPa, were met within 0.4, and nine in ten within 1.1."}, "notes": ["A Grüneisen parameter is −d ln ν/d ln V, and a slope is that times the frequency over the bulk modulus, both at zero pressure and 0 K.", "In our tests, two codes' Grüneisen parameters differed by up to 0.15 for lines above 170 cm⁻¹, and mostly by up to 0.4 for those from 90 to 150, and none under 90 was compared. For a line near 90 cm⁻¹ that pressure softens fast, they were −5.9 and −4.4.", "Polar modes are taken at their transverse frequencies.", "Wavevectors q are in the reciprocal axes of the conventional cell.", "The values leave out spin–orbit coupling.", "The remaining notes are on the crystal's structure and ground state.", "The gap in r²SCAN is typically 20 to 30% too narrow, by our tests."], "caution": "Some of these results are doubtful; see the notes after them.", "structure": {"cell": {"a": 7.922, "b": 6.885, "c": 5.69}, "sites": [["Sr", "2a", 0, 0.1437, 0], ["Sr", "4b", 0.2433, 0.3255, 0.4989], ["W", "2a", 0, 0.821, 0.4662], ["N", "2a", 0, 0.0878, 0.5459], ["N", "2a", 0, 0.8161, 0.142], ["N", "4b", 0.2023, 0.692, 0.5525]], "relaxed_in": "r²SCAN", "starting_structure": "a calculated one from the Open Quantum Materials Database"}, "values": {"highest_mode_slope_cm-1_per_GPa": 5.0, "highest_mode_gruneisen_parameter": 0.42, "least_gruneisen_parameter_of_modes_from_50_cm-1": -2.3, "modes": [{"frequency_cm-1": 62, "symmetry": "A2", "allowed_in": "Raman", "gruneisen_parameter": -2.3, "slope_cm-1_per_GPa": -2.0, "kinetic_energy_and_motion": "Sr 64%, W 22%"}, {"frequency_cm-1": 88, "symmetry": "A2", "allowed_in": "Raman", "gruneisen_parameter": 0.7, "slope_cm-1_per_GPa": 0.8, "kinetic_energy_and_motion": "Sr 72%"}, {"frequency_cm-1": 94, "symmetry": "A1", "allowed_in": "Raman and infrared", "gruneisen_parameter": 0.5, "slope_cm-1_per_GPa": 0.6, "kinetic_energy_and_motion": "Sr 85%"}, {"frequency_cm-1": 102, "symmetry": "B2", "allowed_in": "Raman and infrared", "gruneisen_parameter": 0.2, "slope_cm-1_per_GPa": 0.3, "kinetic_energy_and_motion": "W 63%, Sr 23%; shifts WN₄ groups"}, {"frequency_cm-1": 104, "symmetry": "A1", "allowed_in": "Raman and infrared", "gruneisen_parameter": 0.0, "slope_cm-1_per_GPa": 0.0, "kinetic_energy_and_motion": "W 61%, Sr 26%; shifts WN₄ groups"}, {"frequency_cm-1": 105, "symmetry": "B1", "allowed_in": "Raman and infrared", "gruneisen_parameter": -0.3, "slope_cm-1_per_GPa": -0.4, "kinetic_energy_and_motion": "Sr 89%"}, {"frequency_cm-1": 108, "symmetry": "B2", "allowed_in": "Raman and infrared", "gruneisen_parameter": 1.3, "slope_cm-1_per_GPa": 1.9, "kinetic_energy_and_motion": "Sr 87%"}, {"frequency_cm-1": 114, "symmetry": "A2", "allowed_in": "Raman", "gruneisen_parameter": 2.1, "slope_cm-1_per_GPa": 3.2, "kinetic_energy_and_motion": "Sr 91%"}, {"frequency_cm-1": 130, "symmetry": "A2", "allowed_in": "Raman", "gruneisen_parameter": 1.9, "slope_cm-1_per_GPa": 3.3, "kinetic_energy_and_motion": "Sr 69%, W 23%"}, {"frequency_cm-1": 136, "symmetry": "B1", "allowed_in": "Raman and infrared", "gruneisen_parameter": 1.4, "slope_cm-1_per_GPa": 2.5, "kinetic_energy_and_motion": "Sr 97%"}, {"frequency_cm-1": 139, "symmetry": "A1", "allowed_in": "Raman and infrared", "gruneisen_parameter": 2.0, "slope_cm-1_per_GPa": 3.8, "kinetic_energy_and_motion": "Sr 68%, W 25%"}, {"frequency_cm-1": 142, "symmetry": "B1", "allowed_in": "Raman and infrared", "gruneisen_parameter": 1.4, "slope_cm-1_per_GPa": 2.7, "kinetic_energy_and_motion": "Sr 91%"}, {"frequency_cm-1": 146, "symmetry": "A1", "allowed_in": "Raman and infrared", "gruneisen_parameter": 1.6, "slope_cm-1_per_GPa": 3.0, "kinetic_energy_and_motion": "Sr 85%"}, {"frequency_cm-1": 151, "symmetry": "B2", "allowed_in": "Raman and infrared", "gruneisen_parameter": 0.8, "slope_cm-1_per_GPa": 1.6, "kinetic_energy_and_motion": "Sr 84%, N 15%"}, {"frequency_cm-1": 162, "symmetry": "B1", "allowed_in": "Raman and infrared", "gruneisen_parameter": 2.2, "slope_cm-1_per_GPa": 4.8, "kinetic_energy_and_motion": "Sr 51%, W 34%, N 15%"}, {"frequency_cm-1": 162, "symmetry": "B2", "allowed_in": "Raman and infrared", "gruneisen_parameter": 1.5, "slope_cm-1_per_GPa": 3.3, "kinetic_energy_and_motion": "Sr 92%"}, {"frequency_cm-1": 170, "symmetry": "A2", "allowed_in": "Raman", "gruneisen_parameter": 1.63, "slope_cm-1_per_GPa": 3.7, "kinetic_energy_and_motion": "Sr 81%"}, {"frequency_cm-1": 179, "symmetry": "B2", "allowed_in": "Raman and infrared", "gruneisen_parameter": 1.61, "slope_cm-1_per_GPa": 3.9, "kinetic_energy_and_motion": "Sr 52%, W 42%"}, {"frequency_cm-1": 187, "symmetry": "A1", "allowed_in": "Raman and infrared", "gruneisen_parameter": 1.61, "slope_cm-1_per_GPa": 4.1, "kinetic_energy_and_motion": "Sr 77%, W 19%"}, {"frequency_cm-1": 199, "symmetry": "A1", "allowed_in": "Raman and infrared", "gruneisen_parameter": 1.28, "slope_cm-1_per_GPa": 3.4, "kinetic_energy_and_motion": "Sr 91%"}, {"frequency_cm-1": 204, "symmetry": "B2", "allowed_in": "Raman and infrared", "gruneisen_parameter": 1.28, "slope_cm-1_per_GPa": 3.5, "kinetic_energy_and_motion": "Sr 89%"}, {"frequency_cm-1": 268, "symmetry": "B2", "allowed_in": "Raman and infrared", "gruneisen_parameter": 1.43, "slope_cm-1_per_GPa": 5.2, "kinetic_energy_and_motion": "N 82%, Sr 16%; turns WN₄ groups"}, {"frequency_cm-1": 270, "symmetry": "A2", "allowed_in": "Raman", "gruneisen_parameter": 1.4, "slope_cm-1_per_GPa": 5.1, "kinetic_energy_and_motion": "N 84%; turns WN₄ groups"}, {"frequency_cm-1": 275, "symmetry": "B1", "allowed_in": "Raman and infrared", "gruneisen_parameter": 1.67, "slope_cm-1_per_GPa": 6.2, "kinetic_energy_and_motion": "N 79%; turns WN₄ groups"}, {"frequency_cm-1": 283, "symmetry": "A1", "allowed_in": "Raman and infrared", "gruneisen_parameter": 1.07, "slope_cm-1_per_GPa": 4.1, "kinetic_energy_and_motion": "N 86%; turns WN₄ groups"}, {"frequency_cm-1": 298, "symmetry": "A2", "allowed_in": "Raman", "gruneisen_parameter": 1.7, "slope_cm-1_per_GPa": 6.8, "kinetic_energy_and_motion": "N 88%; turns WN₄ groups"}, {"frequency_cm-1": 329, "symmetry": "B1", "allowed_in": "Raman and infrared", "gruneisen_parameter": 1.05, "slope_cm-1_per_GPa": 4.6, "kinetic_energy_and_motion": "N 99%; turns WN₄ groups"}, {"frequency_cm-1": 359, "symmetry": "A1", "allowed_in": "Raman and infrared", "gruneisen_parameter": 0.45, "slope_cm-1_per_GPa": 2.2, "kinetic_energy_and_motion": "N 87%; bends WN₄ groups"}, {"frequency_cm-1": 385, "symmetry": "B2", "allowed_in": "Raman and infrared", "gruneisen_parameter": 0.32, "slope_cm-1_per_GPa": 1.6, "kinetic_energy_and_motion": "N 88%; bends WN₄ groups"}, {"frequency_cm-1": 395, "symmetry": "A1", "allowed_in": "Raman and infrared", "gruneisen_parameter": 0.79, "slope_cm-1_per_GPa": 4.2, "kinetic_energy_and_motion": "N 97%; bends WN₄ groups"}, {"frequency_cm-1": 403, "symmetry": "B1", "allowed_in": "Raman and infrared", "gruneisen_parameter": 0.78, "slope_cm-1_per_GPa": 4.2, "kinetic_energy_and_motion": "N 95%; bends WN₄ groups"}, {"frequency_cm-1": 410, "symmetry": "A2", "allowed_in": "Raman", "gruneisen_parameter": 0.76, "slope_cm-1_per_GPa": 4.2, "kinetic_energy_and_motion": "N 97%; bends WN₄ groups"}, {"frequency_cm-1": 411, "symmetry": "B2", "allowed_in": "Raman and infrared", "gruneisen_parameter": 0.83, "slope_cm-1_per_GPa": 4.6, "kinetic_energy_and_motion": "N 94%; bends WN₄ groups"}, {"frequency_cm-1": 466, "symmetry": "B2", "allowed_in": "Raman and infrared", "gruneisen_parameter": 0.95, "slope_cm-1_per_GPa": 6.0, "kinetic_energy_and_motion": "N 96%; bends WN₄ groups"}, {"frequency_cm-1": 472, "symmetry": "A1", "allowed_in": "Raman and infrared", "gruneisen_parameter": 0.94, "slope_cm-1_per_GPa": 6.0, "kinetic_energy_and_motion": "N 95%; bends WN₄ groups"}, {"frequency_cm-1": 495, "symmetry": "B1", "allowed_in": "Raman and infrared", "gruneisen_parameter": 1.11, "slope_cm-1_per_GPa": 7.4, "kinetic_energy_and_motion": "N 96%; bends WN₄ groups"}, {"frequency_cm-1": 500, "symmetry": "A2", "allowed_in": "Raman", "gruneisen_parameter": 1.11, "slope_cm-1_per_GPa": 7.5, "kinetic_energy_and_motion": "N 97%; bends WN₄ groups"}, {"frequency_cm-1": 656, "symmetry": "B1", "allowed_in": "Raman and infrared", "gruneisen_parameter": 0.69, "slope_cm-1_per_GPa": 6.1, "kinetic_energy_and_motion": "N 90%; stretches W–N antisymmetrically"}, {"frequency_cm-1": 665, "symmetry": "A1", "allowed_in": "Raman and infrared", "gruneisen_parameter": 0.74, "slope_cm-1_per_GPa": 6.7, "kinetic_energy_and_motion": "N 90%; stretches W–N antisymmetrically"}, {"frequency_cm-1": 706, "symmetry": "B2", "allowed_in": "Raman and infrared", "gruneisen_parameter": 0.68, "slope_cm-1_per_GPa": 6.5, "kinetic_energy_and_motion": "N 91%; stretches W–N antisymmetrically"}, {"frequency_cm-1": 708, "symmetry": "A2", "allowed_in": "Raman", "gruneisen_parameter": 0.61, "slope_cm-1_per_GPa": 5.8, "kinetic_energy_and_motion": "N 91%; stretches W–N antisymmetrically"}, {"frequency_cm-1": 708, "symmetry": "A1", "allowed_in": "Raman and infrared", "gruneisen_parameter": 0.65, "slope_cm-1_per_GPa": 6.2, "kinetic_energy_and_motion": "N 92%; stretches W–N antisymmetrically"}, {"frequency_cm-1": 743, "symmetry": "B2", "allowed_in": "Raman and infrared", "gruneisen_parameter": 0.57, "slope_cm-1_per_GPa": 5.8, "kinetic_energy_and_motion": "N 93%; stretches W–N antisymmetrically"}, {"frequency_cm-1": 881, "symmetry": "A1", "allowed_in": "Raman and infrared", "gruneisen_parameter": 0.42, "slope_cm-1_per_GPa": 5.0, "kinetic_energy_and_motion": "N 100%; stretches W–N symmetrically"}, {"frequency_cm-1": 882, "symmetry": "B2", "allowed_in": "Raman and infrared", "gruneisen_parameter": 0.42, "slope_cm-1_per_GPa": 5.0, "kinetic_energy_and_motion": "N 99%; stretches W–N symmetrically"}], "bulk_modulus_GPa": 74, "percent_change_of_axes_for_1_percent_of_volume": {"a": 0.15, "b": 0.15, "c": 0.69}}, "ground_state": {"method": "r²SCAN", "program": "dft", "energy_above_hull_meV_per_atom": 49, "magnetic_order": "none"}, "notes_on_the_results": {"notes": ["Its harmonic spectrum, by frozen waves, has a mode of 22i cm⁻¹ at q = (0, 1/2, 0), so the crystal may distort at 0 K, and all of this is for the undistorted structure.", "The remaining notes are on the crystal's structure and ground state.", "The crystal lies 49 meV per atom above another structure of this formula, one built by analogy with a form of Sr₃MoN₄, in space group C2/c."]}, "run_times": {"this_property": ["r²SCAN relaxation in a fixed cell, 6 runs (16 atoms, 120 k-points): from 13 s (1 step) to 28 s (5 steps) on 16 vCPUs (AMD EPYC), summing to 2.2 min.", "r²SCAN DFPT Γ-point phonons with their ground state, 3 runs (16 atoms, 48 k-points): 44 to 61 s each on 16 vCPUs (Intel Xeon), summing to 2.6 min.", "Together these used 78 vCPU-minutes."]}}